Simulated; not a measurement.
{"material": "amorphous Be₁O₀.₆₁N₀.₂₆ on 4H-SiC", "family": "amorphous insulators on GaN and silicon carbide", "design": {"channel": "4H-SiC", "host": "Be", "guest": null, "share": 0.5, "nitrogen": 0.3}, "what": "one cell of amorphous Be₁O₀.₆₁N₀.₂₆", "formula": "Be86N22O53", "method": "Quenched from the melt with the learned potential PET-MAD, which also gave the vibrations, and relaxed with its cell in r²SCAN (our DFT code). The gap with vibrations is from one snapshot, so its difference from the gap at rest is noisy. A gap is at Γ. It passes over one filled level for every 20 anions, and up to as many empty ones that are spread over fewer than ten atoms. The optical permittivity is from r²SCAN in VASP.", "check_against_measurements": {"summary": "Barriers for holes were compared with 18 photoemission values from three groups, mostly of simple oxides on GaN. A change of insulator within one group's values was 0.63 eV off, against 1.03 eV for predicting no change, but among the metal oxides alone it was hardly better than predicting no change. Barriers for electrons failed the same check (1.6 eV off, no better than no change), and oxynitrides, the interface's own dipole and the other properties are unchecked.", "properties": {"barrier for holes": {"bar": "missed, with an error in a change of 0.63 eV, where 0.5 was allowed and predicting no change gives 1.03", "least_change_taken_as_resolved": "0.65 eV"}}, "failed": {"barrier for electrons": "an error in a change of 1.63 eV, against a bar of 0.50 and 1.60 for predicting no change"}}, "known_limit": "Against 12 measured cases on GaN and SiC, ten of this method's conduction edges were within about 0.8 eV, as often high as low. MgO's was about 3 eV too low, and that of an oxide of Al and Ti 1.5 eV too high. So a change in the barrier for electrons between insulators was no better than predicting none.", "caveats": ["By our own rule, a cell is partly crystallised if its cations' strongest Bragg peak is over half a perfect crystal's. Glassy ones have 0.15 to 0.4 of it, and some lie between.", "The hybrid's gaps of these glasses can miss those of real films by about 2 eV either way. Silica's is 9.9 eV against a measured 8.9 (Afanas'ev and Stesmans, 2000), and MgO's barriers on GaN are 2.3 eV for holes and 0.1 for electrons, against a measured 1.2 and 2.8 (Supardan and colleagues, 2019)."], "quench_ps": 15.3, "partly_crystallised": false, "density_g_cm3": 2.29, "optical_permittivity_zz": 3.028, "gap_ev": {"r2scan": 4.74, "hse06": 5.705, "dielectric_dependent_pbe0": 7.144, "dielectric_dependent_pbe0_with_vibrations": 6.487}, "cations": {"Be": {"anions_around": 3.372, "median_bond_angstrom": 1.623}}, "largest_force_left_ev_angstrom": 0.047, "structure_from_learned_potential": {"lattice_angstrom": [[11.211, 0.0, 0.0], [0.0, 11.211, 0.0], [0.0, 0.0, 11.211]], "sites_fractional": [["N", 0.025, 0.6862, 0.4937], ["Be", 0.6699, 0.076, 0.7061], ["Be", 0.6897, 0.5036, 0.1545], ["Be", 0.9803, 0.9483, 0.4027], ["O", 0.2407, 0.1131, 0.4346], ["O", 0.1099, 0.8277, 0.1141], ["Be", 0.9598, 0.5887, 0.5723], ["Be", 0.7257, 0.2528, 0.7897], ["N", 0.5135, 0.4187, 0.7458], ["N", 0.9004, 0.9661, 0.9217], ["O", 0.4547, 0.6723, 0.0296], ["Be", 0.1214, 0.2236, 0.8559], ["N", 0.0867, 0.2946, 0.7414], ["Be", 0.4731, 0.6987, 0.8876], ["Be", 0.3951, 0.7765, 0.1031], ["Be", 0.6304, 0.9533, 0.0079], ["N", 0.2742, 0.9785, 0.6427], ["O", 0.5922, 0.364, 0.4862], ["Be", 0.2614, 0.1211, 0.0012], ["Be", 0.0369, 0.8127, 0.5613], ["O", 0.4831, 0.247, 0.9084], ["N", 0.8564, 0.2426, 0.4894], ["N", 0.2488, 0.5322, 0.4473], ["O", 0.8834, 0.3614, 0.0748], ["O", 0.0295, 0.2304, 0.1725], ["O", 0.0279, 0.107, 0.5982], ["O", 0.1759, 0.476, 0.8604], ["Be", 0.871, 0.4872, 0.0278], ["Be", 0.5438, 0.8953, 0.8032], ["O", 0.9582, 0.5448, 0.9394], ["Be", 0.4675, 0.534, 0.0322], ["Be", 0.0866, 0.5042, 0.9679], ["O", 0.8068, 0.023, 0.7174], ["Be", 0.4468, 0.066, 0.6487], ["Be", 0.5178, 0.7074, 0.2683], ["N", 0.4132, 0.8402, 0.8385], ["Be", 0.8423, 0.672, 0.1567], ["Be", 0.2968, 0.6549, 0.2508], ["Be", 0.4577, 0.4802, 0.2302], ["Be", 0.2929, 0.8019, 0.3652], ["Be", 0.6578, 0.61, 0.3294], ["Be", 0.8287, 0.4722, 0.711], ["Be", 0.009, 0.0558, 0.9938], ["Be", 0.3272, 0.9518, 0.7764], ["Be", 0.3853, 0.281, 0.0095], ["O", 0.5634, 0.4632, 0.1086], ["Be", 0.6073, 0.5335, 0.7666], ["O", 0.523, 0.0345, 0.0045], ["O", 0.7039, 0.1454, 0.8788], ["Be", 0.9684, 0.1167, 0.2275], ["Be", 0.3662, 0.1751, 0.8289], ["Be", 0.0069, 0.2975, 0.0459], ["Be", 0.4627, 0.3829, 0.8725], ["Be", 0.8017, 0.2671, 0.6216], ["Be", 0.3459, 0.6265, 0.5069], ["Be", 0.7169, 0.1273, 0.166], ["O", 0.9311, 0.391, 0.3095], ["O", 0.7784, 0.5721, 0.0839], ["N", 0.6578, 0.7504, 0.2647], ["N", 0.5589, 0.9858, 0.6949], ["O", 0.9294, 0.571, 0.7059], ["N", 0.1354, 0.3987, 0.0662], ["Be", 0.3226, 0.7415, 0.7849], ["Be", 0.7597, 0.5565, 0.5321], ["O", 0.3194, 0.5233, 0.2114], ["Be", 0.7769, 0.1902, 0.3756], ["Be", 0.9111, 0.3646, 0.4409], ["Be", 0.9357, 0.6375, 0.8338], ["Be", 0.2013, 0.9307, 0.0702], ["O", 0.4549, 0.5956, 0.5882], ["Be", 0.1385, 0.315, 0.1892], ["O", 0.8237, 0.1801, 0.243], ["O", 0.4881, 0.3432, 0.2683], ["Be", 0.9078, 0.8131, 0.9542], ["O", 0.368, 0.6149, 0.8135], ["Be", 0.9601, 0.2886, 0.8055], ["N", 0.693, 0.5216, 0.6505], ["Be", 0.5544, 0.9475, 0.5585], ["Be", 0.5875, 0.1628, 0.9711], ["Be", 0.9507, 0.1278, 0.4774], ["N", 0.3561, 0.1835, 0.1079], ["Be", 0.3158, 0.0427, 0.5195], ["Be", 0.2025, 0.2428, 0.4102], ["Be", 0.2849, 0.5528, 0.9065], ["Be", 0.7314, 0.8387, 0.1733], ["Be", 0.5237, 0.0615, 0.3737], ["Be", 0.9688, 0.7151, 0.3607], ["O", 0.6765, 0.6516, 0.47], ["N", 0.0009, 0.8857, 0.6867], ["O", 0.712, 0.481, 0.294], ["O", 0.5186, 0.5677, 0.3208], ["Be", 0.3488, 0.2588, 0.2281], ["O", 0.2019, 0.6184, 0.0206], ["Be", 0.5816, 0.4185, 0.361], ["O", 0.2083, 0.7658, 0.7149], ["Be", 0.3961, 0.5126, 0.6966], ["O", 0.2788, 0.4408, 0.6635], ["O", 0.4097, 0.1892, 0.6979], ["O", 0.0026, 0.2065, 0.9301], ["O", 0.2305, 0.9195, 0.3038], ["Be", 0.7299, 0.0042, 0.4578], ["Be", 0.6307, 0.2286, 0.5089], ["O", 0.6031, 0.6478, 0.8427], ["Be", 0.6999, 0.7445, 0.8684], ["Be", 0.1472, 0.634, 0.4301], ["N", 0.8365, 0.3325, 0.7516], ["N", 0.3437, 0.9109, 0.0797], ["Be", 0.5879, 0.6051, 0.5733], ["Be", 0.5171, 0.2706, 0.7134], ["O", 0.8681, 0.9911, 0.4853], ["O", 0.9924, 0.8453, 0.3039], ["N", 0.3906, 0.7632, 0.2528], ["Be", 0.0884, 0.8071, 0.7719], ["Be", 0.1579, 0.0166, 0.3838], ["Be", 0.9175, 0.0005, 0.628], ["O", 0.896, 0.6333, 0.2798], ["O", 0.4539, 0.0312, 0.4991], ["Be", 0.8608, 0.507, 0.3255], ["O", 0.0462, 0.7576, 0.8978], ["O", 0.6301, 0.2148, 0.1022], ["Be", 0.9043, 0.3063, 0.2036], ["O", 0.0979, 0.92, 0.4888], ["O", 0.0229, 0.0771, 0.3542], ["Be", 0.2604, 0.4517, 0.3298], ["Be", 0.2652, 0.8374, 0.6051], ["O", 0.6441, 0.8674, 0.9033], ["N", 0.8577, 0.8045, 0.0993], ["O", 0.3154, 0.7665, 0.4975], ["Be", 0.2343, 0.5015, 0.0991], ["N", 0.6529, 0.2265, 0.6585], ["O", 0.3331, 0.0492, 0.8768], ["Be", 0.9735, 0.8728, 0.1638], ["Be", 0.132, 0.8227, 0.2575], ["N", 0.6548, 0.1217, 0.4107], ["Be", 0.8906, 0.893, 0.787], ["O", 0.954, 0.0142, 0.1327], ["O", 0.7149, 0.9818, 0.1198], ["Be", 0.175, 0.4055, 0.7437], ["Be", 0.4386, 0.0627, 0.1253], ["Be", 0.5627, 0.3207, 0.1517], ["Be", 0.2292, 0.3762, 0.9537], ["O", 0.6511, 0.8916, 0.4795], ["O", 0.1422, 0.3121, 0.5135], ["O", 0.251, 0.242, 0.9064], ["Be", 0.6117, 0.4012, 0.6224], ["Be", 0.2244, 0.425, 0.5397], ["Be", 0.364, 0.9182, 0.2288], ["N", 0.3712, 0.4359, 0.9782], ["O", 0.8368, 0.7503, 0.8424], ["N", 0.2376, 0.317, 0.2939], ["Be", 0.4042, 0.9503, 0.9535], ["Be", 0.1163, 0.9908, 0.6167], ["Be", 0.0877, 0.2363, 0.6157], ["Be", 0.8469, 0.9545, 0.0611], ["O", 0.8746, 0.4998, 0.4879], ["O", 0.1789, 0.7005, 0.3071], ["Be", 0.8095, 0.054, 0.8557], ["Be", 0.6681, 0.7817, 0.4058], ["O", 0.4634, 0.018, 0.2584], ["O", 0.148, 0.0411, 0.0119], ["Be", 0.1205, 0.7295, 0.0118]]}, "structure_after_r2scan": {"lattice_angstrom": [[11.167, -0.035, 0.024], [-0.035, 11.064, -0.138], [0.024, -0.138, 11.338]], "sites_fractional": [["N", 0.0261, 0.6865, 0.4904], ["Be", 0.6687, 0.0713, 0.7072], ["Be", 0.6846, 0.4943, 0.157], ["Be", 0.9821, 0.947, 0.4028], ["O", 0.239, 0.1196, 0.4414], ["O", 0.1106, 0.829, 0.1144], ["Be", 0.9626, 0.5881, 0.57], ["Be", 0.7265, 0.2515, 0.7888], ["N", 0.5124, 0.4184, 0.7423], ["N", 0.9004, 0.9657, 0.9232], ["O", 0.4549, 0.6748, 0.0294], ["Be", 0.1225, 0.2217, 0.8547], ["N", 0.0888, 0.2923, 0.7425], ["Be", 0.472, 0.6986, 0.8892], ["Be", 0.3954, 0.7806, 0.1033], ["Be", 0.6321, 0.9543, 0.0056], ["N", 0.2794, 0.9824, 0.644], ["O", 0.5932, 0.3576, 0.4889], ["Be", 0.2641, 0.123, 0.9982], ["Be", 0.0384, 0.814, 0.5591], ["O", 0.4854, 0.249, 0.906], ["N", 0.8567, 0.2425, 0.4904], ["N", 0.2516, 0.5346, 0.4462], ["O", 0.8822, 0.3586, 0.076], ["O", 0.0291, 0.2279, 0.1698], ["O", 0.0258, 0.1075, 0.599], ["O", 0.1744, 0.4762, 0.8623], ["Be", 0.8672, 0.4836, 0.0278], ["Be", 0.544, 0.8944, 0.8025], ["O", 0.955, 0.5432, 0.9403], ["Be", 0.4644, 0.5346, 0.0365], ["Be", 0.0841, 0.5039, 0.9685], ["O", 0.8075, 0.0187, 0.7197], ["Be", 0.4373, 0.0591, 0.6522], ["Be", 0.5191, 0.7143, 0.2683], ["N", 0.413, 0.8394, 0.8406], ["Be", 0.8378, 0.6684, 0.1583], ["Be", 0.3004, 0.6565, 0.2514], ["Be", 0.4588, 0.4819, 0.2354], ["Be", 0.2949, 0.8072, 0.3637], ["Be", 0.6521, 0.6065, 0.3308], ["Be", 0.8307, 0.4731, 0.7096], ["Be", 0.0094, 0.0567, 0.9943], ["Be", 0.3277, 0.9506, 0.7785], ["Be", 0.3843, 0.2863, 0.004], ["O", 0.5542, 0.4597, 0.1142], ["Be", 0.6071, 0.5348, 0.7649], ["O", 0.5241, 0.0349, 0.0025], ["O", 0.7045, 0.1464, 0.8786], ["Be", 0.9689, 0.1155, 0.2287], ["Be", 0.3687, 0.1754, 0.8287], ["Be", 0.0072, 0.2971, 0.0459], ["Be", 0.464, 0.3855, 0.8691], ["Be", 0.8028, 0.2659, 0.6229], ["Be", 0.351, 0.6287, 0.5048], ["Be", 0.7159, 0.127, 0.1659], ["O", 0.9318, 0.3878, 0.3099], ["O", 0.7722, 0.5653, 0.0868], ["N", 0.6629, 0.7501, 0.2665], ["N", 0.5547, 0.9818, 0.6941], ["O", 0.9357, 0.5703, 0.7037], ["N", 0.1332, 0.3996, 0.0666], ["Be", 0.3234, 0.7398, 0.783], ["Be", 0.76, 0.5554, 0.5313], ["O", 0.3187, 0.5223, 0.2107], ["Be", 0.7784, 0.1887, 0.3758], ["Be", 0.9166, 0.3631, 0.4408], ["Be", 0.9388, 0.635, 0.8334], ["Be", 0.201, 0.9346, 0.0729], ["O", 0.4558, 0.5995, 0.591], ["Be", 0.1375, 0.3143, 0.1878], ["O", 0.8228, 0.1794, 0.2437], ["O", 0.4864, 0.3412, 0.2749], ["Be", 0.9081, 0.8111, 0.9526], ["O", 0.3665, 0.6139, 0.8143], ["Be", 0.9612, 0.2898, 0.8055], ["N", 0.6942, 0.5234, 0.6498], ["Be", 0.5525, 0.9458, 0.5575], ["Be", 0.5887, 0.1646, 0.9704], ["Be", 0.9492, 0.1264, 0.4793], ["N", 0.363, 0.1922, 0.1052], ["Be", 0.3169, 0.0479, 0.5198], ["Be", 0.1946, 0.247, 0.4111], ["Be", 0.2857, 0.5527, 0.9084], ["Be", 0.732, 0.8377, 0.1731], ["Be", 0.5237, 0.0615, 0.3739], ["Be", 0.9701, 0.7123, 0.3585], ["O", 0.677, 0.6494, 0.4696], ["N", 0.0041, 0.8861, 0.6866], ["O", 0.7062, 0.4737, 0.2959], ["O", 0.5133, 0.5795, 0.3197], ["Be", 0.3465, 0.2585, 0.2307], ["O", 0.2012, 0.6204, 0.0234], ["Be", 0.5886, 0.3973, 0.362], ["O", 0.2126, 0.7662, 0.7101], ["Be", 0.3944, 0.5142, 0.6957], ["O", 0.2742, 0.4454, 0.6609], ["O", 0.4084, 0.1883, 0.6988], ["O", 0.0035, 0.2067, 0.929], ["O", 0.23, 0.9247, 0.3034], ["Be", 0.7309, 0.0013, 0.4574], ["Be", 0.6346, 0.2224, 0.5124], ["O", 0.6025, 0.6481, 0.8442], ["Be", 0.7014, 0.7447, 0.8669], ["Be", 0.1511, 0.6379, 0.429], ["N", 0.8374, 0.3337, 0.7527], ["N", 0.3443, 0.9173, 0.0806], ["Be", 0.5895, 0.6086, 0.5746], ["Be", 0.5182, 0.268, 0.7118], ["O", 0.8691, 0.988, 0.4863], ["O", 0.9923, 0.8436, 0.3029], ["N", 0.3911, 0.7703, 0.2504], ["Be", 0.091, 0.8046, 0.7684], ["Be", 0.1582, 0.0202, 0.3865], ["Be", 0.9174, 0.9992, 0.6287], ["O", 0.8959, 0.6291, 0.278], ["O", 0.4538, 0.0291, 0.4967], ["Be", 0.8604, 0.504, 0.327], ["O", 0.0504, 0.7562, 0.8943], ["O", 0.6311, 0.215, 0.103], ["Be", 0.9027, 0.3039, 0.2026], ["O", 0.1002, 0.9217, 0.489], ["O", 0.0228, 0.0784, 0.3555], ["Be", 0.2598, 0.4521, 0.3294], ["Be", 0.2704, 0.8391, 0.6033], ["O", 0.647, 0.87, 0.8988], ["N", 0.8579, 0.8003, 0.097], ["O", 0.3196, 0.77, 0.4935], ["Be", 0.2286, 0.5055, 0.1027], ["N", 0.6549, 0.2213, 0.6597], ["O", 0.3343, 0.0496, 0.8787], ["Be", 0.9729, 0.8703, 0.1641], ["Be", 0.1328, 0.8239, 0.2566], ["N", 0.657, 0.1177, 0.4097], ["Be", 0.8937, 0.8937, 0.7874], ["O", 0.9541, 0.0114, 0.1343], ["O", 0.7145, 0.9808, 0.1183], ["Be", 0.1746, 0.4068, 0.7441], ["Be", 0.4381, 0.0642, 0.1233], ["Be", 0.5477, 0.3117, 0.1511], ["Be", 0.2278, 0.3781, 0.9536], ["O", 0.6523, 0.8889, 0.4826], ["O", 0.1293, 0.32, 0.5119], ["O", 0.2519, 0.2431, 0.9064], ["Be", 0.61, 0.4021, 0.6215], ["Be", 0.2184, 0.4316, 0.5389], ["Be", 0.3627, 0.9239, 0.229], ["N", 0.3709, 0.4385, 0.9734], ["O", 0.8385, 0.7469, 0.8414], ["N", 0.2326, 0.3154, 0.2943], ["Be", 0.4051, 0.9509, 0.954], ["Be", 0.1177, 0.9936, 0.6171], ["Be", 0.0834, 0.2395, 0.6149], ["Be", 0.8475, 0.9523, 0.0613], ["O", 0.8755, 0.5001, 0.4868], ["O", 0.1813, 0.7025, 0.3067], ["Be", 0.8092, 0.0535, 0.8573], ["Be", 0.6738, 0.7795, 0.4067], ["O", 0.4616, 0.0267, 0.2571], ["O", 0.1488, 0.0437, 0.0135], ["Be", 0.1206, 0.731, 0.0103]]}, "run_times": ["r²SCAN and HSE06 on the channel's crystal in our DFT code (8 atoms): 8 s on 16 vCPUs (Intel Xeon).", "melt, quench and vibrations of the glass with PET-MAD, 6 runs (161 atoms): 1,662 to 3,516 s each on 4 vCPUs (AMD EPYC, Intel Xeon).", "r²SCAN relaxation of the glass in our DFT code, 6 runs (161 atoms): 75 to 212 s each on 16 vCPUs (AMD EPYC).", "levels of the glass in our DFT code, once with HSE06 and twice with dielectric-dependent PBE0, 6 runs (161 atoms): 147 to 275 s each on 16 vCPUs (AMD EPYC).", "melt and quench of the insulator on the channel with PET-MAD, 10 runs (330 atoms): 1,388 to 2,759 s each on 16 vCPUs (AMD EPYC).", "r²SCAN relaxation of the stack in our DFT code, 10 runs (426 atoms): 173 to 332 s each on 16 vCPUs (Intel Xeon)."]}